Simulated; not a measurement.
{"formula": "EuIr2Ge2", "space_group": "I4/mmm", "property": "band gap", "method": {"name": "HSE06, without phonons or spin–orbit coupling", "program": "dft", "known_error": "In our tests HSE06 closed several narrow gaps, of up to 0.3 eV, and an optical one of 0.75 eV. A zero can also be false where the real crystal has a lower symmetry."}, "notes": ["The remaining notes are on the crystal's structure and ground state.", "r²SCAN puts Eu's filled 4f levels too high, which narrows the gap of a compound of divalent Eu or closes it, and its volume can be 5% too small.", "r²SCAN can choose the wrong magnetic order in a metal."], "caution": "The crystal's structure or ground state is in some doubt; see the notes after the results.", "values": {"band_gap_eV": 0.0}, "structure": {"cell": {"a": 4.175, "c": 10.524}, "sites": [["Eu", "2a", 0, 0, 0], ["Ir", "4d", 0, 0.5, 0.25], ["Ge", "4e", 0, 0, 0.3735]], "relaxed_in": "r²SCAN", "starting_structure": "a calculated one from the Materials Project"}, "ground_state": {"method": "r²SCAN", "program": "dft", "energy_above_hull_meV_per_atom": 0, "band_gap_eV": 0.0, "band_gap_with_spin_orbit_eV": 0.0, "magnetic_order": "ferromagnetic", "kind_of_order_is_decided_in_this_method": false}, "notes_on_the_results": {"notes": ["Neither spin has a gap at the Fermi level in HSE06.", "The remaining notes are on the crystal's structure and ground state.", "Learned potentials relaxed some other structures of this formula and put them higher, and DFT didn't calculate them, so one may still be lower.", "The magnetic order is undecided, since the lowest states are too close to rank with confidence.", "Spin–orbit coupling takes the ground state's density of states at the Fermi level from 0.47 to 0.59 per eV per atom."]}, "run_times": {"this_property": ["HSE06 single point with band energies, 2 runs (5 atoms, 147 k-points, bands at 11 k-points, spin-polarised): 32 to 37 min each on 16 vCPUs (AMD EPYC).", "PBEsol+U single point, 2 runs (5 atoms, 32 k-points, spin-polarised): 5 s each on 4 vCPUs (AMD EPYC).", "PBEsol+U search for the lowest filling of the orbitals (5 atoms, 32 k-points, spin-polarised, light settings): 5 s on 4 vCPUs (AMD EPYC).", "Together these used 18 vCPU-hours."]}}